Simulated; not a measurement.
{"formula": "RbBiS2", "space_group": "R-3m", "property": "electronic permittivity and Born charges", "method": {"name": "HSE06 perturbation theory, with the ions held, on the structure from r²SCAN+rVV10", "program": "dft", "known_error": "In our tests of HSE06 on 19 crystals without moments, the electronic permittivity was typically 2% from the measured one, and at worst 35% too low."}, "notes": ["Those differ slightly, which adds to the error of any difference between the runs, and can by itself fail a check.", "The indices and the reflectance, at normal incidence, hold well below the gap and above the vibrations, and the polarisability is by Clausius and Mossotti's relation. A single permittivity is a mean over directions, and the single index and the reflectance follow from the mean electronic permittivity. The principal indices are listed lowest first, and the birefringence is their spread.", "Tensors have x along a and y in the plane of a and b, and a Born tensor is that of the atom at its site's listed position, with a row for each direction of the field.", "The structure's stability wasn't tested in HSE06.", "The values leave out spin–orbit coupling.", "The remaining notes are on the crystal's structure and ground state.", "Without spin–orbit coupling, the gap in r²SCAN+rVV10 of a compound of Pb, Bi or Po can be far wider than the real one, as it is in PbTe and Bi₂Te₃.", "With spin–orbit coupling a gap in r²SCAN+rVV10 is usually too narrow, so it needn't be nearer the real one than the gap without."], "caution": "Some of these results are doubtful; see the notes after them.", "structure": {"cell": {"a": 4.131, "c": 23.009}, "sites": [["Rb", "3a", 0, 0, 0], ["Bi", "3b", 0, 0, 0.5], ["S", "6c", 0, 0, 0.2345]], "relaxed_in": "r²SCAN+rVV10", "starting_structure": "a calculated one from the Materials Project"}, "values": {"electronic_permittivity": 6.72, "refractive_index": 2.59, "principal_refractive_indices": [2.113, 2.802, 2.802], "birefringence": 0.689, "reflectance_below_the_gap": 0.197, "electronic_polarisability_Å3_per_formula_unit": 17.8, "electronic_permittivity_tensor": [[7.85, 0, 0], [0, 7.85, 0], [0, 0, 4.47]], "born_charges_e": [{"site": "Rb", "mean": 1.3, "tensor": [[0.96, 0, 0], [0, 0.96, 0], [0, 0, 1.99]]}, {"site": "Bi", "mean": 4.77, "tensor": [[6.31, 0, 0], [0, 6.31, 0], [0, 0, 1.68]]}, {"site": "S", "mean": -3.04, "tensor": [[-3.64, 0, 0], [0, -3.64, 0], [0, 0, -1.83]]}]}, "ground_state": {"method": "r²SCAN+rVV10", "program": "dft", "energy_above_hull_meV_per_atom": 0, "magnetic_order": "none"}, "notes_on_the_results": {"notes": ["The field's k-mesh was a little too coarse. So HSE06's response is corrected by two thirds of the change that r²SCAN shows from that mesh to a converged one, since HSE06's electronic permittivity changed by about that share in our tests. Uncorrected, the mean electronic permittivity is 6.53.", "The remaining notes are on the crystal's structure and ground state.", "Learned potentials relaxed some other structures of this formula and put them higher, and DFT didn't calculate them, so one may still be lower."]}, "run_times": {"this_property": ["HSE06 single point (4 atoms, 49 k-points): 9 s on 16 vCPUs (AMD EPYC).", "HSE06 DFPT permittivity and Born charges with their ground state (4 atoms, 49 k-points): 1.9 min on 16 vCPUs (AMD EPYC).", "r²SCAN DFPT permittivity and Born charges with their ground state (4 atoms, 49 k-points): 18 s on 4 vCPUs (AMD EPYC).", "r²SCAN DFPT permittivity and Born charges with their ground state (4 atoms, 196 k-points, further k-points of its own for the field's response): 20 s on 4 vCPUs (AMD EPYC).", "Together these used 36 vCPU-minutes."]}}